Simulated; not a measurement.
{"formula": "GdCuGe", "space_group": "P6_3/mmc", "property": "magnetic moments under pressure", "method": {"name": "r²SCAN, from cells of slightly less and more volume with the shape and atoms relaxed, at 0 K", "program": "dft", "known_error": "In our tests of r²SCAN on three strongly magnetic metals, the net moment's fall with pressure was within 12% of the measured one in two of them, but three times too small in YFe₂, and in 29 crystals whose d ln m/d ln V was 1 or more, another meta-GGA found no magnetic order in half, and typically differed by a factor of two in the rest."}, "notes": ["The remaining notes are on the crystal's structure and ground state.", "r²SCAN can choose the wrong magnetic order in a metal."], "caution": "The crystal's structure or ground state is in some doubt; see the notes after the results.", "structure": {"cell": {"a": 4.205, "c": 7.67}, "sites": [["Gd", "2a", 0, 0, 0], ["Cu", "2c", "1/3", "2/3", 0.25], ["Ge", "2d", "1/3", "2/3", 0.75]], "relaxed_in": "r²SCAN", "starting_structure": "a calculated one from the Open Quantum Materials Database"}, "values": {"log_moment_slope_with_log_volume": 0.03, "hydrostatic_bulk_modulus_GPa": 89.7}, "ground_state": {"method": "r²SCAN", "program": "dft", "energy_above_hull_meV_per_atom": 0, "magnetic_order": "antiferromagnetic", "kind_of_order_is_decided_in_this_method": false}, "notes_on_the_results": {"notes": ["With 2% less and more volume (steps of 0.02 in ln V), and the shape and atoms relaxed, in the same magnetic order, the pressure changes by +1.87 and −1.72 GPa, which is a bulk modulus of 89.7 GPa. Each 1% of volume changes a by 0.20% and c by 0.60%.", "The integral of the spin density's size, which is 2.44 μB per atom, changes by −0.05% when squeezed and by +0.06% when stretched, so d ln m/d ln V is 0.03.", "The remaining notes are on the crystal's structure and ground state.", "The magnetic order is undecided, since the lowest states are too close to rank with confidence."]}, "run_times": {"this_property": ["r²SCAN relaxation in a fixed cell, 5 runs (12 atoms, 576 k-points, spin-polarised): from 40 s (1 step) to 80 s (3 steps) on 16 vCPUs (AMD EPYC), summing to 4.9 min."]}}